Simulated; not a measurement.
{"formula": "MoTe2", "space_group": "P6_3/mmc", "property": "point defect", "of": {"defect": "interstitial Te"}, "method": {"name": "HSE06 supercell at one k-point, with the atoms relaxed from where r²SCAN+rVV10 left them after a search in PBEsol, and corrected for its size, with r²SCAN+rVV10's changes of energy in a larger supercell of 114 atoms", "program": "VASP 6.6.1, with our DFT code for the band gap and the permittivities, and pydefect 0.10.1 for the correction", "known_error": "This sort of defect wasn't checked systematically, but donors' levels deeper than 0.1 eV were 0.3 eV from measured ones on average, and anion vacancies' 0.5 eV; those tests had no larger supercell and no relaxation in the hybrid."}, "notes": ["Charges from 0 to −2 were calculated, in a supercell of 54 atoms whose images lie 10.6 Å apart. There, at one mean-value k-point, away from Γ, VASP relaxed twelve defect structures with PBEsol, and then, with r²SCAN+rVV10, the best at each charge that the defect held. A relaxation stops, often at its first step in the second functional, once it is predicted to gain under 4 meV more in the first or 8 meV in the second, and that gain is counted. One that runs out of steps may have up to 50 meV left. The size correction (after Kumagai and Oba) uses a static permittivity of 9 to 20 by axis.", "Only the nearest neighbours are listed, so longer bonds may be left out.", "The remaining notes are on the crystal's structure and ground state.", "Without spin–orbit coupling, a narrow gap in r²SCAN+rVV10 of a compound of Sb, Te, Hg or Tl can be too wide as well as too narrow."], "values": {"host_band_gap_eV": 1.21, "stable_charges": [0], "further_charges_may_be_stable": true, "transition_levels": []}, "structure": {"cell": {"a": 3.542, "c": 14.18}, "sites": [["Mo", "2c", "1/3", "2/3", 0.25], ["Te", "4f", "1/3", "2/3", 0.6234]], "relaxed_in": "r²SCAN+rVV10", "starting_structure": "a measured one from the Crystallography Open Database"}, "ground_state": {"method": "r²SCAN+rVV10", "program": "our DFT code", "energy_above_hull_meV_per_atom": 0, "magnetic_order": "none"}, "notes_on_the_results": {"notes": ["VASP then relaxed the perfect cell and three of the defect's structures in HSE06, on the same lattice but without dispersion forces. The perfect cell's atoms moved by up to 0.02 Å, which gained 0.18 eV, and the defect's structures were given the same moves beforehand. The valence-band top is the perfect cell's highest level, moved by r²SCAN's step from its k-point to the true top. The gap of 1.21 eV is HSE06's by our DFT code on r²SCAN's structure, plus the 0.02 eV by which relaxing widened it at the cell's k-point. These values leave out spin–orbit coupling, which narrows the ground state's gap by 0.02 eV.", "With r²SCAN+rVV10, VASP also relaxed the states that are stable or nearly so in a larger supercell, of 114 atoms whose images lie 15.4 Å apart, and corrected them likewise. That changed their energies by 0.00 eV at 0, +0.10 eV at −1 and +0.17 eV at −2. HSE06 wasn't run in that cell, and its energies at those charges are given the same changes.", "The defect is neutral at every Fermi level, with no level found in the gap. No positive state was found to be stable in the gap. No negative state was found to be stable in the gap (though the crossing (0/−2) lies only 0.01 eV inside the conduction band).", "Counting from the valence-band top, the study from r²SCAN+rVV10's energies, in HSE06's gap of 1.19 eV on r²SCAN's structure, has no level in the gap.", "At a charge of 0, it has 2 Te at 2.67 Å.", "At a charge of −2 it can rearrange, but the best such structure that was found misses being stable by 0.02 eV where it comes nearest: it has 6 Te at 2.95 Å.", "The defect's own relaxation in HSE06 gained 0.05 eV at 0, 0.03 eV at −1 and 0.03 eV at −2.", "At a charge of 0 at least one starting structure didn't settle, or rearranged the whole cell, and is left out. No run was made at a positive charge, since the search stops where PBEsol shows no level of the defect's own for more holes, so such a state isn't ruled out. Not every starting structure settled in the search for a distortion that traps a hole at a charge of −2, so a lower state at a charge of −1 may have been missed."]}, "run_times": {"this_property": ["Our DFT code, r²SCAN single point, 2 runs (6 atoms): 9 s (363 k-points) and 11 s (98 k-points) on 4 vCPUs.", "Our DFT code, r²SCAN single point with band energies, 3 runs (6 atoms): from 5 s (243 k-points, bands at 14 k-points) to 10 s (243 k-points, bands at 91 k-points) on 4 vCPUs, summing to 21 s.", "Our DFT code, HSE06 single point with band energies (6 atoms, 128 k-points, bands at 3 k-points): 39 s on 16 vCPUs (AMD EPYC).", "Our DFT code, HSE06 single point (6 atoms, 128 k-points): 21 s on 16 vCPUs (AMD EPYC).", "Our DFT code, r²SCAN DFPT Γ-point phonons, permittivity and Born charges with their ground state (6 atoms, 243 k-points, 243-point k-mesh for the density and further k-points of its own for the field's response): 24 s on 16 vCPUs (AMD EPYC).", "pydefect, finite-size charge corrections, 11 runs: 2 to 3 s each on 4 vCPUs, summing to 24 s.", "Its runs, timed or not, include those on the perfect crystal, and the semilocal search for the defect's structures."]}}